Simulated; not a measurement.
{"formula": "CaNi2Si", "space_group": "R-3m", "property": "electric field gradients and quadrupole couplings", "method": {"name": "r²SCAN", "program": "our DFT code", "known_error": "In our tests on 74 crystals, 83 quadrupole couplings of various elements lay typically 10% from the measured ones, and within 25% four times in five, though small ones can be far off."}, "notes": ["The gradients are for atoms at rest. Vzz is the tensor's principal value of largest size. A coupling is the size of eQVzz/h, for the isotope's tabulated quadrupole moment Q (Stone, IAEA, INDC(NDS)-0833, 2021).", "The gradient at Ni is less sure than the known error says. In our repeats of gradients over 0.3 × 10²¹ V/m² that passed our other checks, our DFT code's and VASP's sizes differed by over a quarter at 17 of 48 sites of Ni and 12 of 44 of Ir, against 4% of all others."], "caution": "Some of these results are doubtful; see the notes after them.", "structure": {"cell": {"a": 3.97, "c": 14.789}, "sites": [["Ca", "3a", 0, 0, 0], ["Ni", "6c", 0, 0, 0.1903], ["Si", "3b", 0, 0, 0.5]], "relaxed_in": "r²SCAN", "starting_structure": "a calculated one from the Alexandria database"}, "values": {"sites": {"Ca": {"Vzz_1e21_V_per_m2": -4.22, "asymmetry": 0.0, "Vzz_axis": "along c (towards a neighbouring Ni)", "isotope": "43Ca", "quadrupole_coupling_size_MHz": 4.16, "highest_NQR_line_MHz": 0.892}, "Ni": {"Vzz_1e21_V_per_m2": 4.64, "asymmetry": 0.0, "isotope": "61Ni", "quadrupole_coupling_size_MHz": 18.2, "highest_NQR_line_MHz": 9.1}, "Si": {"Vzz_1e21_V_per_m2": 6.08, "asymmetry": 0.0}}}, "ground_state": {"method": "r²SCAN", "program": "our DFT code", "energy_above_hull_meV_per_atom": 9, "magnetic_order": "none"}, "notes_on_the_results": {"notes": ["At Ni and Si, a coarser mesh of k-points may change the gradient by up to a quarter, or by 0.04 × 10²¹ V/m² where it is small.", "The remaining notes are on the crystal's structure and ground state.", "The crystal lies 9 meV per atom above another structure of this formula, a measured one (COD 1534602) in space group P6_3/mmc."]}, "run_times": {"this_property": ["Our DFT code, r²SCAN single point with electric field gradients, 2 runs (4 atoms): 10 s (6,615 k-points) and 18 s (15,680 k-points) on 16 vCPUs (AMD EPYC)."]}}